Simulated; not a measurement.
{"formula": "Li2Pt(OH)6", "space_group": "P-3", "property": "Seebeck coefficient against doping and temperature", "of": {"carriers": "holes"}, "method": {"name": "Boltzmann equation at a constant relaxation time, on HSE06's bands with spin–orbit coupling, as our own script fitted them to its levels and r²SCAN's", "program": "The DFT code and BoltzTraP2 26.3.1", "known_error": "In our only tests with gaps over 1 eV in r²SCAN, on three oxides and TiCoSb, whose gaps reach 2.2 eV, it fell short of all 14 measured coefficients, typically by a third."}, "notes": ["BoltzTraP2 interpolated the bands from 211 k-points that symmetry leaves distinct, and misses further points near the edges by about 2 meV.", "Each mass is that of one parabolic band with as many holes and the same conductivity or Seebeck coefficient.", "The values without an axis are for grains of all orientations side by side.", "While one sign of carrier conducts, the coefficient depends on how the relaxation time changes with energy, and not on its length. The second set of values has scattering in proportion to the density of states, which in doped crystals missed measurements by more, nearly always falling short, and sometimes had the wrong sign.", "Doping only moves the Fermi level in the static crystal's bands, which is crude at 10²¹ per cm³. Phonon drag and polarons are left out, and whether the crystal can be so doped or so heated isn't calculated.", "The remaining notes are on the crystal's structure and ground state.", "In our tests on compounds of Rh, Ir, Pd, Pt or Au with oxygen or a halogen, the gap in r²SCAN+rVV10 was typically 30 to 50% narrower than HSE06's, which may itself be too wide."], "caution": "Some of these results are doubtful; see the notes after them.", "structure": {"cell": {"a": 5.315, "c": 4.45}, "sites": [["Li", "2d", "1/3", "2/3", 0.0447], ["Pt", "1a", 0, 0, 0], ["O", "6g", -0.0073, 0.3168, 0.2423], ["H", "6g", 0.138, 0.7743, 0.5879]], "relaxed_in": "r²SCAN+rVV10", "starting_structure": "a calculated one from the Materials Project"}, "values": {"net_doping_per_cm3": [1e+18, 1e+19, 1e+20, 1e+21], "seebeck_coefficient_microvolt_per_K": {"300 K": [815, 616, 418, 218], "600 K": [838, 640, 441, 240], "900 K": [846, 648, 449, 247]}, "seebeck_coefficient_with_scattering_by_density_of_states_microvolt_per_K": {"300 K": [787, 588, 391, 198], "600 K": [849, 650, 452, 254], "900 K": [867, 669, 470, 271]}, "seebeck_coefficient_by_axis_microvolt_per_K": {"a": {"300 K": [824, 626, 428, 230], "600 K": [851, 652, 454, 252], "900 K": [856, 658, 460, 258]}, "c": {"300 K": [808, 609, 410, 209], "600 K": [828, 629, 430, 228], "900 K": [837, 638, 440, 237]}}, "conductivity_over_relaxation_time_1e18_per_ohm_m_s": {"300 K": [0.0029, 0.029, 0.29, 2.7], "600 K": [0.0017, 0.017, 0.17, 1.6], "900 K": [0.0012, 0.012, 0.12, 1.1]}, "conductivity_over_relaxation_time_by_axis_1e18_per_ohm_m_s": {"a": {"300 K": [0.0018, 0.018, 0.18, 1.7], "600 K": [0.0012, 0.012, 0.12, 1.1], "900 K": [0.00089, 0.0089, 0.088, 0.85]}, "c": {"300 K": [0.0051, 0.051, 0.51, 4.7], "600 K": [0.0028, 0.028, 0.28, 2.6], "900 K": [0.0019, 0.019, 0.19, 1.8]}}, "fermi_level_below_the_valence_band_top_eV": {"300 K": [-0.2, -0.14, -0.08, -0.01], "600 K": [-0.44, -0.32, -0.2, -0.08], "900 K": [-0.69, -0.51, -0.33, -0.15]}, "conductivity_mass_in_electron_masses": {"300 K": [9.6, 9.6, 9.7, 10], "600 K": [16, 16, 16, 17], "900 K": [23, 23, 23, 24]}, "seebeck_mass_in_electron_masses": {"300 K": [12, 12, 12, 11], "600 K": [7.2, 7.2, 7.2, 6.7], "900 K": [5.1, 5.1, 5.1, 4.8]}, "highest_power_factor_over_relaxation_time_1e10_W_per_m_K2_s": {"300 K": 13, "600 K": 9.4, "900 K": 7.0}, "doping_at_that_power_factor_per_cm3": {"300 K": 1e+21, "600 K": 1e+21, "900 K": 1e+21}, "seebeck_coefficient_at_that_power_factor_microvolt_per_K": {"300 K": 218, "600 K": 240, "900 K": 247}, "gap_of_these_bands_eV": 4.52}, "ground_state": {"method": "r²SCAN+rVV10", "program": "dft", "energy_above_hull_meV_per_atom": 0, "magnetic_order": "none"}, "notes_on_the_results": {"notes": ["The holes are so heavy that they may hop rather than move in bands, which the calculation assumes.", "The bands are r²SCAN's, corrected by a fit to HSE06's own levels at 62 k-points. Near the edges the fit misses a point that is left out of it by about 1 meV, on average.", "The bands have a gap of 4.52 eV, against a gap of 3.07 eV in r²SCAN with spin–orbit coupling.", "Within 0.3 eV of their top, the valence bands have maxima at M (3 valleys) and at a point near k = (0.33, 0.33, 0.44) (2 valleys, 0.01 eV lower). Here k is in the reciprocal axes of the conventional cell. Valleys with a barrier of under 15 meV between them count as one.", "The highest power factor is sought among the dopings of 10¹⁷ to 10²¹ per cm³ that give the coefficient the carriers' own sign, and leave the Fermi level within 0.5 eV of the gap. At 300, 600 and 900 K it is still rising at one of those limits."]}, "run_times": {"this_property": ["r²SCAN single point, 2 runs (15 atoms): 7 s (96 k-points) and 12 s (384 k-points) on 4 vCPUs (AMD EPYC).", "r²SCAN single point with band energies, 3 runs (15 atoms, 96 k-points): from 8 s (bands at 64 k-points) to 16 s (bands at 116 k-points) on 4 vCPUs (AMD EPYC), summing to 32 s.", "r²SCAN+SOC single point with band energies, 4 runs (15 atoms, 96 k-points): from 5 s (bands at 14 k-points) to 13 s (bands at 177 k-points) on 16 vCPUs (AMD EPYC), summing to 31 s.", "Gaussian-process model of a hybrid's correction to the bands, 3 runs: 1 to 2 s each on 4 vCPUs (Intel Xeon), summing to 4 s.", "HSE06+SOC single point with band energies, 2 runs (15 atoms, 48 k-points, light settings): 54 s (bands at 28 k-points) and 60 s (bands at 20 k-points) on 16 vCPUs (AMD EPYC).", "BoltzTraP2, band interpolation and Boltzmann transport (15 atoms, 5 bands, 211 irreducible k-points): 5 s on 4 vCPUs (Intel Xeon).", "BoltzTraP2, band interpolation and search for valleys (15 atoms, 5 bands, 211 irreducible k-points): 3 s on 4 vCPUs (Intel Xeon).", "Together these used 43 vCPU-minutes."]}}